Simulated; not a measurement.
{"formula": "SrPdP", "space_group": "P6_3/mmc", "property": "vacancy", "of": {"defect": "Sr vacancy", "charge": 0}, "method": {"name": "r²SCAN supercell, relaxed in a fixed cell", "program": "dft", "known_error": "In 25 pure metals the vacancy's energy was 0.3 eV from the measured one on average and up to 1.1 eV off; no alloy or metallic compound was checked, and of magnetic compounds only two oxides, whose O vacancies were 0.3 and 0.9 eV too high."}, "notes": ["It is in a supercell of 48 atoms that repeats every 10.9 Å.", "In the compound the chemical potential of Sr is at most its element's, and wherever it is lower, the vacancy costs less by as much."], "values": {"formation_energy_with_its_atom_put_in_its_element_eV": 4.37, "the_same_with_no_atom_moved_eV": 4.69, "element_as": "fcc Sr (space group Fm-3m, ferromagnetic in r²SCAN, unlike the real metal; the moments lower that metal by about 8 meV per Sr atom)", "change_of_net_moment_muB": 0.0}, "structure": {"cell": {"a": 4.135, "c": 8.932}, "sites": [["Sr", "2a", 0, 0, 0], ["Pd", "2c", "1/3", "2/3", 0.25], ["P", "2d", "1/3", "2/3", 0.75]], "relaxed_in": "r²SCAN", "starting_structure": "a calculated one from the Materials Cloud three-dimensional crystals database, as copied in the data set Massive Atomic Diversity"}, "ground_state": {"method": "r²SCAN", "program": "dft", "energy_above_hull_meV_per_atom": 0, "magnetic_order": "none"}, "notes_on_the_results": {"notes": ["Relaxing moves the nearest atoms: 6 Pd by 0.21 Å inwards on average; 6 P by 0.17 Å outwards on average.", "A learned potential (PET-OMat) gave DFT its first guess. It also pushed the atoms around this vacancy to look for other minima, and the lowest that it reached in that way led DFT to a higher form. Also relaxed: the same site from a pushed guess, 0.26 eV higher (its largest move is Pd's 1.76 Å and its shortest new contact is Pd–Pd at 2.83 Å). That comparison is only on the relaxation's coarser k-points."]}, "run_times": {"this_property": ["The learned potential PET-OMat, relaxations of a supercell with a vacancy (47 atoms, 1 defect position): 41 s on 16 vCPUs (Intel Xeon).", "r²SCAN relaxation in a fixed cell, 3 runs (16 k-points): from 32 s (47 atoms, 5 steps) to 71 s (47 atoms, 7 steps) on 16 vCPUs (AMD EPYC), summing to 2.3 min.", "r²SCAN single point, 6 runs (47 atoms): from 28 s (16 k-points) to 1.7 min (16 k-points, spin-polarised) on 16 vCPUs (AMD EPYC), summing to 6.6 min.", "r²SCAN single point, 2 runs (6 atoms): 7 s (128 k-points) and 20 s (1,024 k-points) on 4 vCPUs (AMD EPYC).", "Together these used 2.6 vCPU-hours.", "Its runs, timed or not, include those on the perfect crystal, but not any shared ones behind its element's energy."]}}